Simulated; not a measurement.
{"formula": "CuZn", "space_group": "Pm-3m", "property": "the elastic constants, and the bulk, shear and Young's moduli", "method": {"name": "small strains, starting from the crystal as relaxed in rev-vdW-DF2", "program": "VASP 6.6.1", "run_in": "rev-vdW-DF2", "as_run": ["VASP strained the relaxed crystal, in rev-vdW-DF2."], "in_general": "The cell is strained slightly along each independent direction, its atoms are relaxed, and the elastic constants are read from the stresses, in the ground state's own method and magnetic order. The moduli are Hill's means for a dense polycrystal at 0 K. They say how a perfect crystal gives at first, and nothing of when it yields or breaks. Our DFT code, VASP or ABINIT gives the forces and stresses, and our own scripts fit the constants to them. Outside our DFT code they also relax the atoms, and they correct VASP's stress for its cutoff."}, "notes": ["VASP strained the relaxed crystal, in rev-vdW-DF2."], "caution": "Some of these results are doubtful; see the notes after them.", "structure": {"cell": {"a": 2.944}, "sites": [["Cu", "1a", 0, 0, 0], ["Zn", "1b", 0.5, 0.5, 0.5]], "relaxed_in": "rev-vdW-DF2", "starting_structure": "a measured one from the Crystallography Open Database"}, "values": {"bulk_modulus_in_GPa": 121, "shear_modulus_in_GPa": 32, "Young's_modulus_in_GPa": 87}, "notes_on_the_results": {"notes": ["Elastic constants in GPa (atoms relaxed under strains of about 2%): C₁₁ = 128, C₁₂ = 118, C₄₄ = 83.3.", "A polycrystal, by Hill's mean: bulk modulus 121 GPa, shear modulus 31.7 GPa, Young's modulus 87.4 GPa, Poisson's ratio 0.38. The crystal is so anisotropic that the mean is only a rough guide, since Reuss's and Voigt's bounds put the shear modulus between 11.4 and 51.9 GPa."]}, "run_times": {"this_calculation": ["The learned potential PET-OMat, finite-difference Hessian to precondition DFT's relaxation, 2 runs (2 atoms): 1 s each on 4 vCPUs (Intel Xeon).", "VASP, rev-vdW-DF2 relaxation in a fixed cell for the elastic constants, 2 runs (2 atoms, 28×28×28 k-mesh, 1 step): 4.9 to 12 min each on 16 vCPUs (AMD EPYC).", "Together these used 4.5 vCPU-hours."]}}